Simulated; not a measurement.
{"formula": "Ag2CdZn3Ga2S8", "space_group": "P1", "property": "point defect", "of": {"defect": "Li on Zn's site", "site": ["Zn", "1a", 0.4868, 0.833, 0.7584]}, "method": {"name": "HSE06 supercell at one k-point, with the atoms held where r²SCAN left them after a search in PBEsol, and corrected for its size", "program": "VASP 6.6.1, with our DFT code for the band gap and the permittivities, and pydefect 0.10.1 for the correction", "known_error": "Only two deep acceptors' levels were checked, which were 0.06 and 0.13 eV deeper than measured."}, "notes": ["This Li has no valence electron left to give once the defect's charge is −1, so at +1 the further holes are on the host's atoms, some of which may have formed a new bond. Only the nearest neighbours are listed, so longer bonds may be left out.", "The remaining notes are on the crystal's structure and ground state.", "r²SCAN puts Cu's and Ag's filled d levels too high, so such a compound's gap is typically 0.6 to 1.1 eV too narrow, and can close."], "caution": "Some of these results are doubtful; see the notes after them.", "values": {"host_band_gap_eV": 2.66, "stable_charges": [1, 0, -1], "transition_levels": [{"charges": "+1/0", "above_valence_band_eV": 0.08, "below_conduction_band_eV": 2.58}, {"charges": "0/-1", "above_valence_band_eV": 0.13, "below_conduction_band_eV": 2.53, "kind": "shallow acceptor"}]}, "structure": {"cell": {"a": 6.421, "b": 6.683, "c": 7.917, "alpha": 90.15, "beta": 90.03, "gamma": 89.86}, "sites": [["Ag", "1a", 0, 0, 0], ["Ag", "1a", 0.4882, 0.3203, 0.515], ["Cd", "1a", 0.9903, 0.4999, 0.2605], ["Zn", "1a", 0.4889, 0.8412, 0.2557], ["Zn", "1a", 0.4868, 0.833, 0.7584], ["Zn", "1a", 0.9888, 0.4995, 0.7581], ["Ga", "1a", 0.4896, 0.3445, 1.0032], ["Ga", "1a", 0.985, 0.9879, 0.5137], ["S", "1a", 0.3424, 0.9647, 0.5087], ["S", "1a", 0.3532, 0.5067, 0.775], ["S", "1a", 0.3851, 0.5047, 0.2431], ["S", "1a", 0.3915, 0.0129, 0.0058], ["S", "1a", 0.8438, 0.3524, 0.9934], ["S", "1a", 0.8523, 0.8547, 0.2726], ["S", "1a", 0.8528, 0.823, 0.7412], ["S", "1a", 0.8839, 0.3138, 0.5241]], "relaxed_in": "r²SCAN", "starting_structure": "a calculated one from the Materials Project"}, "ground_state": {"method": "r²SCAN", "program": "our DFT code", "energy_above_hull_meV_per_atom": 8, "magnetic_order": "none"}, "notes_on_the_results": {"notes": ["Charges from +3 to −1 were calculated, in a supercell of 64 atoms whose images lie 12.2 Å apart. There, at one mean-value k-point, away from Γ, VASP relaxed 15 defect structures with PBEsol, and then, with r²SCAN, the best at each charge that the defect held. A relaxation stops, often at its first step in the second functional, once it is predicted to gain under 4 meV more in the first or 8 meV in the second, and that gain is counted. One that runs out of steps may have up to 50 meV left. The size correction (after Kumagai and Oba) uses a static permittivity of 8.6 to 9.0 by axis. Of three sites it is on the one that is lowest at a charge of −1, by 0.02 and 0.16 eV in PBEsol. Its other charges were started only there, and on another site its levels may differ.", "VASP then ran HSE06 on three of the defect's structures and on the perfect cell, with the atoms held. Those are the states that were stable in r²SCAN or might become so, and the hybrid hasn't tested any other charge. The valence-band top is the perfect cell's highest level, moved by r²SCAN's step from its k-point to the true top, and the gap of 2.7 eV is HSE06's by our DFT code.", "As the Fermi level rises through the gap, the defect's charge goes from +1 to 0, then −1. (+1/0) lies 0.08 eV above the valence-band top and 2.58 eV below the conduction-band bottom. (0/−1) is shallow: no deeper state of its hole was found, and a hydrogen-like model with a calculated band mass of 0.75 free-electron masses binds it by roughly 0.13 eV.", "Counting from the valence-band top, the study from r²SCAN's energies, in the same gap, has (0/−1) shallow, about 0.13 eV from the valence-band top by a hydrogen-like model.", "At a charge of −1, it has 4 S at 2.42 Å, where Zn had 4 S at 2.35 to 2.38 Å. At a charge of +1, it has 4 S at 2.30 to 2.46 Å, where Zn had 4 S at 2.35 to 2.38 Å, and lies 0.5 Å off the site, and one S atom has moved 1.1 Å off its site.", "In HSE06 some of the charge is in a band at a charge of 0, so that state is left out.", "These further numbers aren't settled. A state at a charge of 0 isn't counted, since some of the charge is in a band. If it is counted, then by HSE06's own states, at +1, 0 and −1, (0/−1) lies 0.23 eV above the valence-band top. The energy of so spread a hole depends on the cell. At its one k-point, the perfect crystal's highest filled level lies 0.10 eV below the valence-band top, and the hole gains up to 0.10 eV by exchange with itself.", "A shallow level's depth isn't the hybrid's own, since the model takes its mass and permittivity from the study in r²SCAN. The level (+1/0) lies so near the valence-band top that the charge +1 may not be stable. HSE06 often makes so wide a gap too narrow, by a few tenths of an eV or, in the widest, by over 2 eV, so levels may lie further from one edge or both than is given, and one just inside the true gap may be missed."]}, "run_times": {"this_property": ["Our DFT code, r²SCAN single point (16 atoms, 36 k-points): 23 s on 4 vCPUs (AMD EPYC).", "Our DFT code, HSE06 single point with band energies (16 atoms, 36 k-points, bands at 1 k-point): 5.1 min on 16 vCPUs (AMD EPYC).", "Our DFT code, r²SCAN single point with band energies (16 atoms, 60 k-points, bands at 4 k-points): 17 s on 16 vCPUs (AMD EPYC).", "Our DFT code, r²SCAN DFPT Γ-point phonons, permittivity and Born charges with their ground state (16 atoms, 48 k-points, further k-points of its own for the field's response): 3.4 min on 16 vCPUs (AMD EPYC).", "pydefect, finite-size charge corrections, 16 runs: 2 to 4 s each on 4 vCPUs, summing to 42 s.", "Its runs, timed or not, include those on the perfect crystal, and the semilocal search for the defect's structures."]}}